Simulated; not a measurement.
{"formula": "Zn4P6N12S", "space_group": "I-43m", "property": "point defect", "of": {"defect": "C on N's site"}, "method": {"name": "r²SCAN supercell at one k-point, searched from several starting structures in PBEsol, corrected for its size, and set against HSE06's band edges", "program": "VASP 6.6.1, with our DFT code for the band edges and the permittivity, and pydefect 0.10.1 for the correction", "known_error": "Twenty-four acceptors' levels were 0.26 eV from measured ones on average, and mostly too deep; formation energies were 0.5 eV off for Schottky and Frenkel pairs, nearly all in halides, and a like calculation of neutral oxygen vacancies was 0.8 eV off."}, "notes": ["Charges from +1 to −1 were calculated, in a supercell of 92 atoms whose images lie 11.6 Å apart. There, at one mean-value k-point, away from Γ, VASP relaxed eight defect structures with PBEsol, and then, with r²SCAN, the best at each charge that the defect held. A relaxation stops, often at its first step in the second functional, once it is predicted to gain under 4 meV more in the first or 8 meV in the second, and that gain is counted. One that runs out of steps may have up to 50 meV left. The size correction (after Kumagai and Oba) uses a static permittivity of 8.1.", "The remaining notes are on the crystal's structure and ground state.", "The gap in r²SCAN is typically 20 to 30% too narrow, by our tests."], "caution": "Some of these results are doubtful; see the notes after them.", "structure": {"cell": {"a": 8.176}, "sites": [["Zn", "8c", 0.1658, 0.1658, 0.1658], ["P", "12d", 0.25, 0.5, 0], ["N", "24g", 0.1401, 0.1401, 0.41], ["S", "2a", 0, 0, 0]], "relaxed_in": "r²SCAN", "starting_structure": "a calculated one from the Materials Project"}, "values": {"host_band_gap_eV": 5.83, "stable_charges": [1, 0, -1], "transition_levels": [{"charges": "+1/0", "above_valence_band_eV": 0.53, "below_conduction_band_eV": 5.29}, {"charges": "0/-1", "above_valence_band_eV": 2.51, "below_conduction_band_eV": 3.31}], "formation_energy_with_fermi_level_at_valence_band_top_eV": {"+1": 1.81, "0": 2.34, "-1": 4.85}, "formation_energy_with_fermi_level_in_mid_gap_eV": 1.94, "growth_for_these_energies": {"chemical_potentials_from_elements_at_0_K_eV": {"C": 0.0, "N": -0.91}, "in_equilibrium_with": ["elemental C", "solid ZnS from the Materials Project", "solid ZnP₂ from the Materials Project"]}, "unpaired_electrons": {"+1": 0, "0": 1, "-1": 0}, "capture_of_a_carrier": {"charge_before": 0, "captures": "electron", "zero_phonon_line_eV": 3.31, "relaxation_energy_eV": 0.78, "mean_phonon_energy_meV": 97, "huang_rhys_factor": 8.1, "classical_barrier_to_nonradiative_capture_eV": 2.06, "emission_peak_if_radiative_eV": 2.53, "emission_width_at_300_K_eV": 0.66}}, "ground_state": {"method": "r²SCAN", "program": "our DFT code", "energy_above_hull_meV_per_atom": 0, "magnetic_order": "none"}, "notes_on_the_results": {"notes": ["Aligned by the mean electrostatic potential, HSE06's valence-band top lies 0.68 eV below r²SCAN's, and its conduction-band bottom 0.34 eV above r²SCAN's, whose gap is 4.81 eV with the supercell's settings. Unless it is said below, a deep level stays put while those edges move, so its depth changes by that edge's shift.", "At a charge of −1, it has 2 P at 1.65 Å and 1 Zn at 1.94 Å, where N had 2 P at 1.63 Å and 1 Zn at 2.02 Å. At a charge of 0, with one unpaired electron and 67% of the atoms' spin on one C, it has 2 P at 1.73 Å and 1 Zn at 1.98 Å, where N had 2 P at 1.63 Å and 1 Zn at 2.02 Å. At a charge of +1, it has 2 P at 1.75 Å and 1 Zn at 2.00 Å, where N had 2 P at 1.63 Å and 1 Zn at 2.02 Å.", "By these energies the crystal can't form from N₂ at 1000 K and 1 bar (−1.03 eV for N), so the growth that needs the least of that gas is taken, whether or not it is the best.", "At a charge of 0 the defect can capture an electron from the conduction-band bottom, which frees 3.31 eV. The atoms then move, by 1.2 amu^½ Å in mass-weighted distance, and give 0.78 eV to phonons, so the emission peaks at 2.53 eV. Of that relaxation, 0.22 eV is the correction for the cell's size, mostly for the ions' polarisation beyond it. The motion and its forces are only those within the cell. By the forces that set off that motion, the phonons' mean energy is 97 meV, and so the Huang–Rhys factor is 8.1. That makes the band 0.65 eV wide at half its height in the cold, and 0.66 eV at 300 K. The two states' parabolas cross 2.1 eV up, which is the classical barrier to capture without light. Any error in HSE06's gap passes into these energies. Stiff modes rule the phonons' mean energy, so the Huang–Rhys factor is a lower bound. In our tests in GaN, this method's emission peaks were 0.15 to 0.9 eV too low.", "With the Fermi level less than 0.97 eV below the conduction-band bottom its energy is below zero, so it would form until it had pushed the Fermi level back.", "The level (+1/0) lies inside r²SCAN's own valence band, and would leave the gap if it moved with that edge to HSE06's. Only the nearest neighbours are listed, so longer bonds may be left out. HSE06 often makes so wide a gap too narrow, by a few tenths of an eV or, in the widest, by over 2 eV, so levels may lie further from one edge or both than is given, and one just inside the true gap may be missed. The edges' error also passes into the formation energies of charged states, and of those with a shallow or localised carrier."]}, "run_times": {"this_property": ["Our DFT code, r²SCAN single point (23 atoms, 32 k-points): 10 s on 4 vCPUs (AMD EPYC).", "Our DFT code, HSE06 single point with band energies (23 atoms, 3×3×3 k-mesh, bands at 4 k-points): 62 s on 16 vCPUs (AMD EPYC).", "Our DFT code, r²SCAN single point with band energies (23 atoms, 4×4×4 k-mesh, bands at 4 k-points): 13 s on 4 vCPUs (AMD EPYC).", "Our DFT code, r²SCAN DFPT Γ-point phonons, permittivity and Born charges with their ground state (23 atoms, 32 k-points, further k-points of its own for the field's response): 43 s on 16 vCPUs (AMD EPYC).", "pydefect, finite-size charge corrections, 10 runs: 2 s each on 4 vCPUs (Intel Xeon), summing to 20 s.", "Its runs, timed or not, include those on the perfect crystal, and any on an element, but not those behind its hull of competing phases."]}}